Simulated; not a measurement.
{"formula": "Sc3GeN", "space_group": "P4/mbm", "property": "orbital make-up of the electronic states", "method": {"name": "r²SCAN, with Löwdin's projections of the states", "program": "our DFT code", "known_error": "In our tests on 61 crystals, our DFT code and VASP agreed within 0.05 eV on a centre and 1 point on a share nine times in ten, but another choice of orbitals often changes a share by 10 to 60% of itself, and typically moves a centre by 0.1 eV, or by 0.3 for an early metal's d and 0.7 for a metal's p."}, "notes": ["Our DFT code projects the states on free atoms' orbitals, made orthogonal by Löwdin's method, and our own script averages over energy, so counts and shares are approximate.", "A shell's centre is the mean energy of the middle 80% of its filled states, over all its element's atoms, and its marks are the means around their 10% and 90% points. Its count includes its share of the bonds, so a formally empty shell has one too.", "What a shell has below the lowest energy that is counted, as in the 2s bands of N, O and F, is left out, so its count can be short.", "Energies are from the Fermi level, and states are counted down to −12 eV, or −17 for Ge 4s. A shell may have gaps between its marks, so its centre is a mean and needn't be a level. Weight in a distant band can pull a mark far out, and the centre too.", "Densities of states are of both spins, and are converged to about 5%, except beside narrow peaks and in dips. Those at the Fermi level are averaged over about 0.1 eV, so beside a steep edge they take in its tail.", "The rest of the states lies in shells that aren't named, such as most elements' outer s, or in no orbital, as between the atoms. Most metals' empty p shells aren't projected on, so their neighbours' counts and shares take in part of that weight.", "The d shell of Sc is wide enough to take in part of the neighbours' states, so its weight in the filled states and at the Fermi level can be too high."], "caution": "The crystal's structure or ground state is in some doubt; see the notes after the results.", "structure": {"cell": {"a": 6.095, "c": 4.446}, "sites": [["Sc", "2a", 0, 0, 0], ["Sc", "4h", 0.2026, 0.7026, 0.5], ["Ge", "2d", 0, 0.5, 0], ["N", "2b", 0, 0, 0.5]], "relaxed_in": "r²SCAN", "starting_structure": "a calculated one, made by putting other elements into a structure from the Materials Project or the Crystallography Open Database and relaxing it with the learned potential PET-OMat"}, "values": {"filled_shells": {"Sc 3d": {"electrons_per_atom": 1.8, "centre_eV": -2.52, "lower_mark_eV": -5.9, "upper_mark_eV": -0.2}, "Ge 4s": {"electrons_per_atom": 1.4, "centre_eV": -9.16, "lower_mark_eV": -9.6, "upper_mark_eV": -7.9}, "Ge 4p": {"electrons_per_atom": 3.4, "centre_eV": -2.9, "lower_mark_eV": -4.5, "upper_mark_eV": -2.1}, "N 2p": {"electrons_per_atom": 4.2, "centre_eV": -4.63, "lower_mark_eV": -5.6, "upper_mark_eV": -3.5}}, "states_at_the_fermi_level_per_eV_per_atom": 0.56, "mean_states_per_eV_per_atom_in_ranges_from_the_fermi_level": {"−1.5 to 0 eV": 0.27, "−0.3 to 0 eV": 0.57, "0 to 0.3 eV": 0.69, "0 to 1.5 eV": 0.87}, "shares_at_the_fermi_level_percent": {"Sc 3d": 89, "Ge 4p": 3, "N 2p": 2, "the rest": 6}, "states_at_the_fermi_level_per_eV_per_atom_of_its_element": {"Sc 3d": 0.82, "Ge 4s": 0.012, "Ge 4p": 0.089, "N 2p": 0.049}}, "ground_state": {"method": "r²SCAN", "program": "our DFT code", "energy_above_hull_meV_per_atom": 72, "magnetic_order": "ferromagnetic"}, "notes_on_the_results": {"notes": ["Within 1.5 eV of the Fermi level the density of states, per eV and atom and averaged over about 0.1 eV, is highest (1.20) at +0.90 eV. Within 1.5 eV of the Fermi level it is lowest (0.024) at −1.35 eV.", "The remaining notes are on the crystal's structure and ground state.", "DFT often gives a metal weak moments that the real one lacks, so this one's may not be real."]}, "run_times": {"this_property": ["Our DFT code, r²SCAN single point with density of states (10 atoms, 288 k-points, 1,815-point k-mesh for the density of states, spin-polarised): 24 s on 16 vCPUs (AMD EPYC)."]}}